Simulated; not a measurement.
{"formula": "YSn", "space_group": "Cmcm", "property": "Mössbauer parameters", "of": {"nucleus": "119Sn"}, "method": {"name": "r²SCAN", "program": "dft", "known_error": "In our tests its isomer shifts missed 27 measured ones by 0.12 mm/s on average, and its splittings were typically a quarter off, and too large for tin(II)."}, "notes": ["The parameters are for atoms at rest. Velocities are for the γ ray of 23.87 keV. The splitting has the sign of eQVzz, for the excited level's tabulated quadrupole moment Q of −132 mb (Stone, IAEA, INDC(NDS)-0833, 2021).", "The hyperfine field rests on the calculated magnetic order, leaves out its orbital and dipolar parts, and isn't given as a value. At Sb in Pd₂MnSb it was 15% too large (Phys. Rev. C 13, OSTI 7362589).", "The isomer shift is against CaSnO₃ or SnO₂, from the density at the nucleus by a straight line that is fitted to the measured shifts of 27 sites. How well it ranks similar crystals hasn't been tested.", "Spin–orbit coupling is left out, which can move the gradients at and beside Sn. In our tests it moved some heavy elements' by next to nothing, and Bi's in Bi₂Se₃ by over half.", "The gradients are those of the magnetic state, whose order, uneven filling of the orbitals or slight distortion can give a site a gradient or an asymmetry that the structure's symmetry forbids."], "caution": "The crystal's structure or ground state is in some doubt; see the notes after the results.", "structure": {"cell": {"a": 4.557, "b": 13.9, "c": 6.985}, "sites": [["Y", "4c", 0, 0.0432, 0.25], ["Y", "4c", 0, 0.7783, 0.25], ["Sn", "8f", 0, 0.3927, 0.0375]], "relaxed_in": "r²SCAN", "starting_structure": "a calculated one from the Alexandria database"}, "values": {"sites": {"Sn": {"isomer_shift_mm_per_s": 1.9, "quadrupole_splitting_mm_per_s": 1.32, "Vzz_1e21_V_per_m2": -15.8, "asymmetry": 0.2, "Vzz_axis": "along a", "contact_hyperfine_field_T": null}}}, "ground_state": {"method": "r²SCAN", "program": "dft", "energy_above_hull_meV_per_atom": 33, "magnetic_order": "ferromagnetic", "kind_of_order_is_decided_in_this_method": false}, "notes_on_the_results": {"notes": ["At Sn the calculation gives a contact hyperfine field of +0.4 T, counted as positive along the crystal's net spin moment.", "By Löwdin's projections, Sn's valence shell holds 1.35 s and 3.05 p electrons, of which the p orbital along the axis of Vzz holds 1.16 electrons, and the two across it 0.94 each on average. These counts move charge from anions to cations, so they compare only between sites with like neighbours, and to about 0.03 electron. In our tests such counts followed large changes of a gradient, but not always those of about 10%. In a few test crystals an s electron was worth about +3.6 mm/s of shift, and a p electron −0.4.", "The remaining notes are on the crystal's structure and ground state.", "The crystal lies 33 meV per atom above another structure of this formula, one built by analogy in space group Cmcm too but with its atoms arranged differently.", "DFT often gives a metal weak moments that the real one lacks, so this one's may not be real."]}, "run_times": {"this_property": ["r²SCAN single point with electric field gradients, 2 runs (8 atoms, spin-polarised): 51 s (900 k-points) and 1.9 min (1,728 k-points) on 16 vCPUs (Intel Xeon).", "r²SCAN single point (8 atoms, 432 k-points, spin-polarised): 34 s on 16 vCPUs (Intel Xeon).", "Together these used 53 vCPU-minutes."]}}